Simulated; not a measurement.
{"formula": "BaSn3O4", "space_group": "P-62c", "property": "phonon spectrum", "method": {"name": "harmonic phonons by finite displacements in r²SCAN", "program": "The DFT code for the forces and phonopy 4.13 for the interpolation, with our own scripts for the force constants and sums", "known_error": "In our tests of r²SCAN on insulators without moments, the highest optical frequency at Γ, without any longitudinal shift, was typically 1.3% from the measured one (91 crystals) and the entropy at 298 K 1.2% (62), with nine in ten within about 6 and 4%, but one soft polar mode was 30% too low."}, "notes": ["The force constants are from frozen waves at 4 distinct wavevectors, on a superlattice that is at least 12 Å across.", "The LO–TO splitting is from Born charges and ε∞ found by perturbation theory with r²SCAN.", "The optical frequencies at Γ are without the shift of the longitudinal modes.", "The sums over the modes are given whether or not the crystal survives to each temperature, and leave out anharmonicity and thermal expansion.", "An instability between the calculated wavevectors could be missed, as could a weak one to a uniform strain.", "The Debye temperature is that of a Debye spectrum with the same mean frequency, and can lie far from the usual one, which rests on the sound waves.", "The dispersion's lines are in the reciprocal axes of the conventional cell, and run from Γ up to the wave that doubles the primitive cell. A point with * is interpolated, which is least sure for the lowest branches, and can make a real mode imaginary. At ζ = 0 the longitudinal modes have their shift for that direction.", "The values leave out spin–orbit coupling.", "The remaining notes are on the crystal's structure and ground state.", "The gap in r²SCAN is typically 20 to 30% too narrow, by our tests."], "values": {"has_imaginary_modes": false, "highest_frequency_cm-1": 636, "optical_frequencies_at_gamma_cm-1": [61, 61, 75, 87, 87, 92, 94, 99, 99, 101, 101, 111, 130, 130, 130, 130, 133, 150, 150, 150, 175, 185, 190, 190, 216, 261, 269, 269, 332, 336, 336, 374, 377, 377, 380, 447, 447, 488, 488, 511, 519, 519, 629, 629, 629], "highest_longitudinal_frequency_at_gamma_cm-1": 633, "frequencies_at_zone_boundary_cm-1": {"M": [26, 46, 49, 52, 58, 62, 81, 91, 94, 94, 94, 101, 103, 110, 117, 128, 129, 130, 138, 142, 144, 145, 148, 160, 184, 184, 192, 236, 249, 267, 301, 310, 338, 352, 362, 377, 384, 394, 444, 477, 496, 513, 518, 518, 543, 617, 631, 636], "A": [60, 60, 60, 60, 78, 78, 82, 82, 82, 82, 91, 91, 120, 120, 120, 120, 120, 120, 139, 139, 139, 139, 182, 182, 216, 216, 229, 229, 229, 229, 284, 284, 363, 363, 363, 363, 394, 394, 459, 459, 459, 459, 584, 584, 584, 584, 626, 626], "L": [63, 63, 66, 66, 73, 73, 77, 77, 87, 87, 99, 99, 112, 112, 122, 122, 129, 129, 134, 134, 140, 140, 178, 178, 219, 219, 231, 231, 232, 232, 281, 281, 355, 355, 361, 361, 397, 397, 459, 459, 467, 467, 585, 585, 588, 588, 607, 607]}, "dispersion_cm-1": {"(ζ, 0, 0)": {"ζ = 0": [0, 0, 0, 61, 62, 75, 87, 87, 92, 94, 99, 100, 101, 105, 111, 130, 130, 130, 132, 133, 150, 150, 157, 175, 185, 190, 190, 216, 261, 269, 289, 332, 336, 336, 374, 377, 380, 383, 447, 488, 488, 511, 519, 519, 539, 629, 629, 633], "ζ = 1/4*": [16, 28, 33, 58, 60, 69, 84, 90, 92, 93, 99, 101, 103, 110, 110, 128, 130, 132, 133, 137, 147, 148, 151, 175, 180, 185, 191, 226, 256, 268, 293, 322, 337, 342, 370, 378, 382, 389, 445, 483, 492, 512, 518, 518, 541, 620, 632, 636], "ζ = 1/2": [26, 46, 49, 52, 58, 62, 81, 91, 94, 94, 94, 101, 103, 110, 117, 128, 129, 130, 138, 142, 144, 145, 148, 160, 184, 184, 192, 236, 249, 267, 301, 310, 338, 352, 362, 377, 384, 394, 444, 477, 496, 513, 518, 518, 543, 617, 631, 636]}, "(ζ, ζ, 0)": {"ζ = 0": [0, 0, 0, 61, 62, 75, 87, 87, 92, 94, 99, 100, 101, 105, 111, 130, 130, 130, 132, 133, 150, 150, 157, 175, 185, 190, 190, 216, 261, 269, 289, 332, 336, 336, 374, 377, 380, 383, 447, 488, 488, 511, 519, 519, 539, 629, 629, 633], "ζ = 1/3*": [32, 47, 47, 53, 53, 70, 78, 94, 94, 94, 94, 100, 102, 114, 114, 127, 127, 130, 140, 141, 141, 150, 151, 151, 184, 184, 192, 242, 242, 266, 305, 305, 340, 357, 357, 381, 381, 397, 442, 491, 491, 513, 518, 518, 539, 620, 631, 631], "ζ = 1/2": [26, 46, 49, 52, 58, 62, 81, 91, 94, 94, 94, 101, 103, 110, 117, 128, 129, 130, 138, 142, 144, 145, 148, 160, 184, 184, 192, 236, 249, 267, 301, 310, 338, 352, 362, 377, 384, 394, 444, 477, 496, 513, 518, 518, 543, 617, 631, 636]}, "(0, 0, ζ)": {"ζ = 0": [0, 0, 0, 61, 61, 75, 87, 87, 94, 98, 99, 99, 101, 101, 111, 130, 130, 130, 130, 141, 150, 150, 150, 175, 185, 190, 190, 216, 269, 269, 302, 332, 336, 336, 374, 377, 377, 380, 447, 447, 488, 488, 519, 519, 623, 629, 629, 629], "ζ = 1/4*": [32, 32, 59, 65, 65, 76, 85, 85, 91, 93, 95, 95, 106, 106, 110, 127, 127, 135, 135, 142, 145, 145, 165, 180, 184, 203, 203, 225, 255, 255, 295, 307, 347, 347, 373, 373, 386, 388, 450, 450, 473, 473, 545, 545, 616, 616, 624, 628], "ζ = 1/2": [60, 60, 60, 60, 78, 78, 82, 82, 82, 82, 91, 91, 120, 120, 120, 120, 120, 120, 139, 139, 139, 139, 182, 182, 216, 216, 229, 229, 229, 229, 284, 284, 363, 363, 363, 363, 394, 394, 459, 459, 459, 459, 584, 584, 584, 584, 626, 626]}}, "density_of_states": {"bin_width_cm-1": 40, "percent_of_modes": [2, 12, 18, 16, 7, 5, 4, 4, 5, 8, 0, 6, 3, 3, 4, 6]}, "mean_frequency_cm-1": 251, "mean_frequency_by_element_cm-1": {"Ba": 94, "Sn": 143, "O": 372}, "debye_temperature_of_the_mean_frequency_K": 481, "widest_gap_cm-1": 45, "branch_groups": [{"branches": 30, "range_cm-1": [0, 269], "kinetic_energy_percent": {"Sn": 54, "O": 26, "Ba": 20}}, {"branches": 8, "range_cm-1": [280, 397], "kinetic_energy_percent": {"O": 84, "Sn": 15}}, {"branches": 10, "range_cm-1": [442, 636], "kinetic_energy_percent": {"O": 95}}], "zero_point_energy_meV_per_atom": 46.7, "vibrational_free_energy_meV_per_atom": {"50 K": 46, "100 K": 42, "200 K": 26, "298 K": 0, "600 K": -119, "1000 K": -333}, "vibrational_entropy_J_per_K_mol_atoms": {"50 K": 3.7, "100 K": 10.3, "200 K": 21.1, "298 K": 29.2, "600 K": 45.1, "1000 K": 57.5}, "isochoric_heat_capacity_J_per_K_mol_atoms": {"50 K": 6.7, "100 K": 12.6, "200 K": 18.6, "298 K": 21.3, "600 K": 23.9, "1000 K": 24.5}, "isochoric_specific_heat_at_298_K_J_per_g_K": 0.306, "mean_on_site_force_constant_N_per_m": {"Ba": 82, "Sn": 214, "O": 155}, "rms_displacement_along_one_axis_at_298_K_Å": {"Ba": 0.103, "Sn": 0.095, "O": 0.112}, "rms_displacement_along_one_axis_at_0_K_Å": {"Ba": 0.039, "Sn": 0.038, "O": 0.063}, "rms_displacement_by_axis_at_298_K_Å": {"Ba": {"c": 0.091, "perpendicular to c": 0.108}, "Sn": {"c": 0.083, "perpendicular to c": 0.101}, "O": {"c": 0.1, "perpendicular to c": 0.118}}}, "structure": {"cell": {"a": 7.706, "c": 6.069}, "sites": [["Ba", "2c", "1/3", "2/3", 0.25], ["Sn", "6h", 0.3464, 0.162, 0.25], ["O", "2d", "2/3", "1/3", 0.25], ["O", "6g", 0.3832, 0, 0]], "relaxed_in": "r²SCAN", "starting_structure": "a calculated one, made by putting other elements into a structure from the Materials Project or the Crystallography Open Database and relaxing it with the learned potential PET-OMat"}, "ground_state": {"method": "r²SCAN", "program": "dft", "energy_above_hull_meV_per_atom": 33, "magnetic_order": "none"}, "notes_on_the_results": {"notes": ["The zone's boundary is listed only where a wave doubles the cell. The softest mode there has 65% of its kinetic energy on Sn and 26% on Ba, and moves the atoms mostly perpendicular to c. Sn moves furthest."]}, "run_times": {"this_property": ["r²SCAN single point (16 atoms, 96 k-points): 19 s on 4 vCPUs (AMD EPYC).", "r²SCAN single point, 43 runs: from 16 s (16 atoms, 96 k-points) to 51 s (32 atoms, 48 k-points) on 16 vCPUs (AMD EPYC), summing to 22 min.", "r²SCAN DFPT permittivity and Born charges with their ground state (16 atoms, 80 k-points, further k-points of its own for the field's response): 25 s on 16 vCPUs (AMD EPYC).", "phonopy, phonon spectrum and thermal properties from given force constants (16 atoms): 3 s on 4 vCPUs (AMD EPYC).", "phonopy, phonon density of states from given force constants (16 atoms): 2 s on 4 vCPUs (AMD EPYC).", "phonopy, phonon dispersion from given force constants (16 atoms): 1 s on 4 vCPUs (AMD EPYC).", "Together these used 6.1 vCPU-hours."]}}